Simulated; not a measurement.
{"material": "amorphous Hf₅₁Zr₂₉Lu₁₂Si₈ oxynitride with 29% N", "nominal_atomic_percent": {"Hf": 18.93, "Lu": 4.45, "N": 18.24, "O": 44.65, "Si": 2.97, "Zr": 10.76}, "how_its_cells_were_made": "The learned potential PET-MAD-S 1.6 cooled 6 melts of about 102 atoms (starting temperature 4500 K) at 98 to 290 K/ps, with its pressure corrected to DFT's, to 45% of their starting temperature, and then to 300 K in a few ps. VASP, in r²SCAN+rVV10 without spin, then relaxed each glass's atoms and volume at 0 K. Springs kept the hot anions from pairing. So fast a quench leaves more disorder than a real glass has, and the composition may really crystallise or unmix.", "cell": "Number 2 of 6. One cell's values scatter about the glass's.", "atoms_in_the_cell": {"Hf": 19, "Lu": 5, "N": 19, "O": 45, "Si": 3, "Zr": 11}, "structure": {"method": "A learned potential's quench, last relaxed in r²SCAN+rVV10 by our DFT code.", "cubic_cell_side_angstrom": 11.072, "positions_angstrom": {"Hf": [[6.38, 1.82, 5.72], [0.48, 0.21, 0.18], [10.91, 8.95, 8.84], [3.53, 2.47, 10.46], [7.25, 5.35, 1.0], [0.6, 2.56, 6.21], [1.66, 8.05, 0.44], [0.51, 2.07, 2.97], [8.87, 2.41, 1.18], [7.96, 9.64, 6.23], [8.58, 4.16, 4.46], [8.38, 7.61, 3.85], [6.68, 6.1, 7.23], [0.99, 3.95, 10.93], [2.26, 10.86, 8.06], [2.15, 4.91, 4.79], [9.79, 6.35, 6.47], [0.47, 7.59, 4.16], [9.23, 8.32, 0.88]], "Lu": [[6.84, 10.72, 3.16], [5.48, 2.59, 2.46], [3.41, 1.87, 4.91], [5.52, 7.89, 1.91], [11.05, 10.22, 5.63]], "N": [[10.93, 1.21, 4.86], [2.0, 8.43, 9.65], [3.63, 0.63, 9.52], [7.6, 3.71, 10.9], [9.05, 8.2, 9.8], [9.78, 8.21, 5.39], [5.36, 1.14, 4.16], [10.3, 7.74, 2.53], [10.86, 3.55, 1.42], [3.8, 4.12, 3.81], [10.35, 4.28, 6.65], [10.83, 4.32, 9.3], [9.14, 6.27, 0.64], [2.29, 3.84, 6.52], [8.52, 10.95, 4.65], [10.95, 6.92, 8.19], [7.73, 5.92, 5.42], [4.76, 2.28, 6.81], [6.68, 1.56, 9.22]], "O": [[8.47, 2.4, 5.68], [10.53, 0.78, 1.79], [10.54, 1.95, 7.84], [7.78, 8.93, 2.13], [4.39, 1.5, 0.94], [7.34, 8.09, 7.4], [5.04, 9.39, 10.02], [9.49, 1.12, 10.62], [8.48, 4.37, 2.35], [6.43, 4.27, 8.05], [6.96, 6.46, 2.9], [1.07, 9.43, 7.24], [9.91, 5.73, 4.11], [6.63, 7.18, 0.18], [5.19, 9.95, 1.88], [3.5, 7.33, 0.97], [6.67, 0.06, 6.75], [0.59, 10.91, 9.27], [3.06, 6.23, 7.98], [0.8, 6.08, 0.32], [7.28, 1.44, 1.92], [0.98, 6.34, 5.8], [9.28, 2.4, 3.37], [6.62, 3.6, 4.24], [1.5, 1.93, 10.96], [5.39, 4.78, 1.75], [1.56, 6.06, 3.04], [2.16, 10.15, 0.86], [4.98, 5.47, 6.22], [5.06, 3.52, 9.73], [2.86, 4.02, 0.75], [8.45, 2.98, 8.54], [1.23, 9.3, 4.26], [1.99, 0.99, 6.52], [5.53, 7.0, 8.74], [2.31, 1.5, 3.15], [3.9, 9.71, 7.58], [7.32, 10.27, 9.14], [0.76, 3.63, 4.33], [9.52, 10.26, 7.54], [6.96, 8.81, 4.63], [10.95, 9.23, 0.12], [4.38, 6.79, 3.42], [2.5, 3.85, 9.17], [8.5, 5.82, 8.12]], "Si": [[6.81, 3.26, 9.4], [9.26, 1.34, 4.64], [9.93, 3.48, 8.12]], "Zr": [[4.23, 4.02, 7.72], [4.04, 10.63, 0.39], [6.98, 8.33, 9.5], [8.66, 0.84, 8.84], [9.68, 6.12, 9.68], [3.73, 8.02, 8.67], [5.57, 5.43, 4.27], [10.42, 5.54, 2.05], [5.51, 0.1, 8.54], [3.4, 5.45, 2.01], [1.31, 5.32, 7.86]]}}, "density": {"method": "The volume that VASP's r²SCAN+rVV10 gave after the learned potential's quench.", "known_error": "It was 4% from the measured density (root mean square) in 45 oxide glasses and dense films.", "g_per_cm3": 7.76}, "thermal_conductivity": {"method": "Calculated by the harmonic theory of Allen and Feldman, in r²SCAN+rVV10 without spin, by our plane-wave PAW DFT code. That relaxed the cell's atoms again at its volume, to 0.003 eV/Å, and found its force constants by perturbation theory, at 500 eV and Γ. They were interpolated to 4×4×4 wavevectors, with the long-ranged forces of the Born charges. A mode's diffusivity sums its couplings to the others by the heat flux, and we gave that sum's delta function a Gaussian's standard deviation of 1.1 meV, which is four spacings of the lower half of the modes. The modes have Bose–Einstein statistics, and the structure is frozen at every temperature. Anharmonicity, the long free paths of sound waves, any electrons' heat and a film's interfaces are left out.", "known_error": "It usually reads low, and it failed its check on films. For about 55 bulk oxide glasses at room temperature, it gave a median 0.8 of the measured value, and 0.65 to 1.1 for eight in ten. About a quarter of those were measured as diffusivities, which we multiplied by our own heat capacities. For 19 oxide and nitride films the median was 0.8 too, but that range was 0.5 to 1.6, and it predicted the changes between one laboratory's films no better than assuming none. In–Zn and In–Ga–Zn oxides read 0.45 to 0.75, and no oxide of Hf or Zr could be checked. Other temperatures are nearly unchecked, and the cold values can be much lower still, as Si₃N₄'s was at 100 K.", "at_300_k_w_per_m_k": 0.742, "along_x_y_and_z_at_300_k_w_per_m_k": [0.799, 0.731, 0.698], "by_temperature_w_per_m_k": {"100 K": 0.36, "150 K": 0.501, "200 K": 0.608, "250 K": 0.686, "300 K": 0.742, "400 K": 0.813, "500 K": 0.853, "600 K": 0.876}}, "dielectric_response": {"method": "Perturbation theory in r²SCAN+rVV10 by our DFT code, on a shifted 2×2×2 mesh, with the ions' part from the harmonic modes at Γ. One soft mode can dominate that part in a cell.", "known_error": "These weren't themselves checked against measurements. In 356 oxide cells both constants were a median 2% above those of a method in VASP, whose static constant erred by about 25% against measured oxides. That one was 1.6 to 1.8 times too high for five of nine films with much La or Zr, and only 0.4 to 0.6 of the four highest measured constants, those of Nb₂O₅, SrTa₂O₆, LaLuO₃ and a bismuth borate.", "electronic_dielectric_constant": 4.98, "static_dielectric_constant": 23.4, "mean_born_charges_e": {"Hf": 4.78, "Lu": 3.8, "N": -3.09, "O": -2.57, "Si": 3.51, "Zr": 4.89}}, "notes_on_the_results": {"remarks": ["1 of the 6 melts showed Bragg peaks at first, and ended amorphous only when cooled again, faster."]}, "run_times": ["r²SCAN+rVV10 relaxation, perturbation theory with a field and Allen–Feldman sums in our DFT code (102 atoms): 936 s on 16 vCPUs (AMD EPYC)."]}